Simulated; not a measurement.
{"formula": "Zr12In3Bi", "space_group": "Pmmm", "property": "relaxed structure and formation energy", "method": {"name": "r²SCAN", "program": "dft", "known_error": "On alloys and other crystals with few anions or none in our tests, it missed measured formation enthalpies by 0.05 eV per atom and volumes by 1.5% on average. Its competing phases and elements may have used any of our builds. Put on one zero, their energies agreed within 0.13 meV per atom in nine of ten, but about one magnetic run in fifty ended in another state."}, "notes": ["A learned potential took the relaxation's first steps, and DFT finished it. No distortion of lower symmetry was looked for, except any that an order of spins or orbitals brings, so the crystal may be unstable against one.", "The values with spin–orbit coupling rest on a further run, with no atom moved and the spins started along c. All the others leave it out.", "The hull is built from a list of measured and predicted phases of these elements, in the same method. Most of those were relaxed by a learned potential and then loosely by DFT, which in a few left the potential's cell as it was.", "In our tests the cohesive energies of 22 transition metals missed by 0.4 eV per atom on average, and a compound carries its elements' errors in proportion.", "Without spin–orbit coupling, which lowers free atoms of Tl, Pb, Bi and Po, the cohesive energy is too high.", "The states at the Fermi level are averaged over about 0.1 eV.", "A label such as Zr1 counts that element's sites, in the structure's order.", "The formation energy is relative to ω-Zr (lower in r²SCAN than its usual form), tetragonal In and rhombohedral Bi.", "Our list of phases has no other structure of this formula, so none was compared."], "caution": "Some of these results are doubtful; see the notes after them.", "structure": {"cell": {"a": 5.653, "b": 5.656, "c": 11.337}, "sites": [["Zr", "2m", 0, 0.2502, 0], ["Zr", "2n", 0, 0.2451, 0.5], ["Zr", "2s", 0.5, 0, 0.1231], ["Zr", "2s", 0.5, 0, 0.3712], ["Zr", "4x", 0.2482, 0.5, 0.2483], ["In", "1f", 0.5, 0.5, 0], ["In", "2q", 0, 0, 0.2506], ["Bi", "1h", 0.5, 0.5, 0.5]], "relaxed_in": "r²SCAN", "before_relaxation": {"source": "a calculated one from the Alexandria database", "space_group": "Pmmm", "cell": {"a": 5.663, "b": 5.664, "c": 11.345}, "sites": [["Zr", "2m", 0, 0.2499, 0], ["Zr", "2n", 0, 0.2459, 0.5], ["Zr", "2s", 0.5, 0, 0.1235], ["Zr", "2s", 0.5, 0, 0.3716], ["Zr", "4x", 0.2484, 0.5, 0.2481], ["In", "1f", 0.5, 0.5, 0], ["In", "2q", 0, 0, 0.2508], ["Bi", "1h", 0.5, 0.5, 0.5]]}}, "values": {"formation_energy_eV_per_atom": -0.279, "energy_above_hull_meV_per_atom": 25, "cohesive_energy_eV_per_atom": 5.14, "band_gap_eV": 0.0, "states_at_fermi_level_per_eV_per_atom": 0.95, "unenhanced_sommerfeld_coefficient_mJ_per_K2_per_mol_of_atoms": 2.23, "density_g_per_cm3": 7.55, "volume_Å3_per_atom": 22.66, "magnetic_order": "ferromagnetic", "kind_of_order_is_decided_in_this_method": true, "net_moment_μB_per_formula_unit": 2.44, "formation_energy_with_spin_orbit_eV_per_atom": -0.273, "band_gap_with_spin_orbit_eV": 0.0, "states_at_fermi_level_with_spin_orbit_per_eV_per_atom": 0.95, "dimensions_of_bonding": 3, "is_polar": false, "nearest_neighbours_Å": {"Zr–Zr": 2.77, "Zr–In": 3.14, "Zr–Bi": 3.17}, "neighbours": {"Zr1 and Zr3": "10 Zr (2 at 2.79 to 2.83 and 8 at 3.45 to 3.47 Å) and 4 In at 3.15 to 3.18 Å", "Zr2 and Zr4": "10 Zr (2 at 2.77 to 2.92 and 8 at 3.46 to 3.49 Å), 2 In at 3.14 to 3.15 Å and 2 Bi at 3.17 to 3.18 Å", "Zr5": "10 Zr (2 at 2.81 to 2.85 and 8 at 3.45 to 3.49 Å), 3 In (1 at 3.15 and 2 at 3.16 Å) and 1 Bi at 3.19 Å", "In1 and In2": "12 Zr at 3.14 to 3.18 Å [icosahedron]", "Bi": "12 Zr (4 at 3.17, 4 at 3.18 and 4 at 3.19 Å) [icosahedron]"}, "lowest_mixture_of_other_formulas": [{"formula": "Zr3In", "space_group": "Pm-3m", "share_of_atoms": 0.75, "formation_energy_eV_per_atom": -0.298, "structure_is_from": "the Materials Project"}, {"formula": "Zr3Bi", "space_group": "I-4", "share_of_atoms": 0.25, "formation_energy_eV_per_atom": -0.324, "structure_is_from": "the Materials Project"}], "energy_above_that_mixture_meV_per_atom": 25}, "notes_on_the_results": {"notes": ["DFT often gives a metal weak moments that the real one lacks, so this one's may not be real."]}, "run_times": {"relaxation_and_ground_state": ["The learned potential PET-MAD, first guess at the structure, which DFT may not use (16 atoms): 12 s on 4 vCPUs (AMD EPYC).", "r²SCAN single point, 2 runs (16 atoms): 23 s (100 k-points, light settings) and 38 s (24 k-points, spin-polarised) on 4 vCPUs (Intel Xeon).", "r²SCAN single point, 11 runs (16 atoms): from 14 s to 3.0 min (both of those: 100 k-points, spin-polarised, light settings) on 16 vCPUs (Intel Xeon), summing to 6.4 min.", "r²SCAN relaxation (16 atoms, 100 k-points, spin-polarised, 4 steps): 34 s on 16 vCPUs (Intel Xeon).", "r²SCAN single point with band energies (16 atoms, 252 k-points, bands at 133 k-points, spin-polarised): 78 s on 16 vCPUs (Intel Xeon).", "r²SCAN single point with density of states (16 atoms, 75 k-points, 600-point k-mesh for the density of states, spin-polarised): 32 s on 16 vCPUs (Intel Xeon).", "r²SCAN+SOC single point with density of states (16 atoms, 75 k-points, 600-point k-mesh for the density of states): 5.6 min on 16 vCPUs (Intel Xeon).", "Together these used 3.9 vCPU-hours."]}}